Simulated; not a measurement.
{"material": "Pm-3m Ti₃AlC(100) on Pm-3m LaMg(100)", "family": "joints between two conductors", "design": {"substrate": "LaMg", "film": "Ti3AlC", "fit": 1}, "method": "One abrupt interface between two stoichiometric slabs in vacuum, at 0 K, with the film strained to the substrate. Indices are on the axes of each space group's standard setting. Each crystal was relaxed beforehand in r²SCAN+rVV10 in VASP. The learned potential PET-MAD ranked its faces and endings, and with D3 chose the arrangement, and but for magnetic metals and some other magnets set the film's thinning and inner displacements and each slab's far face, which DFT holds as they are. r²SCAN+rVV10 in our DFT code (PAW, 480 eV, dipole correction) relaxed up to 6 Å on each side of the interface, and the same atoms of each slab alone, for up to three pairs of endings. The values are those of the pair with the highest work of separation less the cost of its two cuts, which is the potential's less what the bare slabs gain in DFT.", "check_against_measurements": {"summary": "The works were compared with published values for 30 pairs. The 6 pairs of solid elements, whose values rest on estimated surface energies, were 0.27 J/m² off (root mean square), but the 24 of a metal on a carbide, nitride or boride, mostly measured as liquid drops and then raised by 28% (the median by which the solid metals' calculated surface energies exceed their liquids' measured surface tensions), were 1.3 J/m² too high on average, and their differences hardly beat predicting none (1.15 against 1.26 J/m²). The work functions of 41 faces, nearly all of elements, were 0.31 eV off, and 0.11 eV too low on average. Works between other compounds, and the distance, are unchecked. About a fifth of the library was added after this comparison: most of its magnets, ordered alloys and semimetals, every crystal of over 24 atoms, and those with Pr, Nd or a noble gas.", "properties": {"work of separation": {"bar": "missed, with an error in a change of 1.18 J/m², against a bar of 0.45 and 1.44 for predicting no change", "least_change_taken_as_resolved": "1.45 J/m²"}, "contact potential": {"bar": "missed, with an error in a change of 0.41 eV, against a bar of 0.30 and 0.82 for predicting no change", "least_change_taken_as_resolved": "0.45 eV"}}}, "warnings": ["Nothing tests how far the two crystals would react in time, or whether this interface could be grown. Other faces, endings or oxygen contents can give very different values."], "substrate": {"formula": "LaMg", "space_group": "Pm-3m", "lattice_lengths_A": [3.963, 3.963, 3.963], "face": "(100)", "cells_in_the_ending": 1, "outer_planes_before_relaxing": "La, Mg at 2.0 Å", "on_the_relaxed_bare_face": "each element's outermost atom lies at a depth of 0.0 Å for La and 1.8 Å for Mg", "bare_work_function_eV": 2.52}, "film": {"formula": "Ti3AlC", "space_group": "Pm-3m", "lattice_lengths_A": [4.163, 4.163, 4.163], "face": "(100)", "cells_in_the_ending": 1, "outer_planes_before_relaxing": "Ti₂C, TiAl at 2.1 Å", "on_the_relaxed_bare_face": "each element's outermost atom lies at a depth of 0.0 Å for C, 0.3 Å for Ti and 2.2 Å for Al", "note": "The lattice lengths are the unstrained crystal's, and the bare levels the strained film's.", "bare_work_function_eV": 4.41}, "fit": "8 cells of Ti₃AlC(100) on 9 of LaMg(100), with [01-1] along [010], in 141.4 Å² and 174 atoms; the film is strained by +1.0% and +1.0% in the plane and −0.4% along its normal", "values": {"work_of_separation_J_per_m2": 2.16, "shortest_distance_across_A": 2.55, "contact_potential_eV": 1.9}, "standard_errors": {"work_of_separation_J_per_m2": 0.13, "contact_potential_eV": 0.85, "shortest_distance_across_A": 0.19}, "definitions": {"work_of_separation_J_per_m2": "The energy to part the interface into two relaxed slabs, with the film still strained.", "shortest_distance_across_A": "The shortest distance between an atom of the substrate and one of the film.", "contact_potential_eV": "The film's work function less the substrate's, on the bare faces that join.", "standard_errors": "Rough allowances for tied endings, a field in a slab, charge in r²SCAN's bands or a semimetal's gap on the k-mesh. They aren't statistical, and leave out the method's own error."}, "search": ["the learned potential PET-MAD, with D3's dispersion, relaxed 32 placings of 4 pairs of endings, and has a work of separation of 2.24 J/m² for this one", "LaMg ends, before relaxing and in one cell of its face, in La, Mg at 2.0 Å", "Ti₃AlC ends, before relaxing and in one cell of its face, in Ti₂C, TiAl at 2.1 Å"], "other_endings": ["in the same DFT with LaMg ending in Mg, La at 2.0 Å, which ranks 0.04 J/m² behind: contact potential +0.91 eV and work of separation 2.11 J/m², with a bare work function of 3.50 eV for LaMg and C–Mg nearest across (its joined cell's furthest atom, of Mg, moved 1.28 Å; less sure, for a rearranged joined cell and a slab that may have changed form)", "in the same DFT with LaMg ending in Mg, La at 2.0 Å and Ti₃AlC ending in TiAl, Ti₂C at 2.1 Å, which ranks 0.25 J/m² behind: contact potential +0.20 eV and work of separation 1.90 J/m², with a bare work function of 3.50 eV for LaMg, a bare work function of 3.70 eV for Ti₃AlC and Al–Mg nearest across (its joined cell's furthest atom, of Mg, moved 1.12 Å; less sure, for a slab that may have changed form)", "another pair of endings ties with the first, in this ranking or in the potential's alone, so its values could have come first"], "bonding": "shortest distance across 2.55 Å (C–La, the film's atom first); contacts within 1.17 times their covalent radii and 0.7 Å of both atoms' shortest: C–La 5.7 per nm² at 2.55–2.96 Å, Ti–La 13.4 per nm² at 2.89–3.73 Å", "structure": {"cell_A": [[11.89, 0.0, 0.0], [0.0, 11.89, 0.0], [0.0, 0.0, 35.84]], "symbols": "Mg La Mg La Mg La Mg La Mg La Mg La Mg La Mg La Mg La Mg La Mg La Mg La Mg La Mg La Mg La Mg La Mg La Mg La Mg La Mg La Mg La Mg La Mg La Mg La Mg La Mg La Mg La Ti Al Ti Ti C Ti Al Ti Ti C Ti Al Ti Ti C Ti Al Ti Ti C Ti Al Ti Ti C Ti Al Ti Ti C Ti Al Ti Ti C Ti Al Ti Ti C Ti Al Ti Ti C Ti Al Ti Ti C Ti Al Ti Ti C Ti Al Ti Ti C Ti Al Ti Ti C Ti Al Ti Ti C Ti Al Ti Ti C Ti Al Ti Ti C Ti Al Ti Ti C Ti Al Ti Ti C Ti Al Ti Ti C Ti Al Ti Ti C Ti Al Ti Ti C Ti Al Ti Ti C Ti Al Ti Ti C Ti Al Ti Ti C", "substrate_atoms": 54, "positions_from_the_learned_potential_A": [[1.98, 1.97, 6.6], [0.0, 11.89, 8.57], [1.98, 1.98, 10.56], [11.85, 0.04, 12.47], [1.96, 2.05, 14.43], [0.2, 11.7, 16.32], [1.98, 5.94, 6.6], [0.0, 3.96, 8.57], [1.98, 5.94, 10.56], [11.85, 3.98, 12.52], [2.01, 5.87, 14.44], [0.12, 4.05, 16.63], [1.98, 9.9, 6.6], [0.0, 7.92, 8.57], [1.98, 9.91, 10.56], [11.86, 7.89, 12.56], [1.99, 9.91, 14.23], [0.06, 7.99, 16.36], [5.95, 1.97, 6.6], [3.96, 11.89, 8.57], [5.95, 1.98, 10.56], [4.0, 0.03, 12.55], [6.02, 2.05, 14.6], [3.91, 11.84, 16.36], [5.95, 5.94, 6.6], [3.96, 3.96, 8.57], [5.95, 5.94, 10.56], [4.0, 3.95, 12.53], [5.98, 5.92, 14.57], [3.86, 3.88, 16.62], [5.95, 9.9, 6.6], [3.96, 7.92, 8.57], [5.95, 9.91, 10.56], [4.01, 7.88, 12.48], [6.02, 9.88, 14.44], [3.78, 8.11, 16.31], [9.91, 1.97, 6.6], [7.93, 11.89, 8.57], [9.91, 1.98, 10.56], [7.91, 0.04, 12.53], [9.9, 2.0, 14.57], [7.84, 11.78, 16.62], [9.91, 5.94, 6.6], [7.93, 3.96, 8.57], [9.91, 5.94, 10.56], [7.93, 3.96, 12.57], [9.85, 5.87, 14.6], [7.93, 3.96, 16.84], [9.91, 9.9, 6.6], [7.93, 7.92, 8.57], [9.91, 9.91, 10.56], [7.94, 7.89, 12.53], [9.85, 9.94, 14.44], [8.02, 8.04, 16.63], [0.53, 11.39, 29.24], [0.53, 2.47, 29.15], [2.01, 0.98, 27.23], [10.93, 0.99, 27.23], [0.53, 11.39, 27.24], [0.53, 11.39, 25.18], [0.53, 2.47, 25.17], [2.01, 0.97, 23.14], [10.94, 0.97, 23.14], [0.54, 11.38, 23.08], [0.58, 11.34, 21.0], [0.54, 2.42, 21.07], [1.97, 1.08, 18.9], [10.86, 1.05, 19.06], [0.48, 11.43, 18.85], [6.47, 11.39, 29.24], [6.47, 2.47, 29.15], [7.96, 0.98, 27.23], [4.99, 0.99, 27.23], [6.47, 11.39, 27.24], [6.48, 11.39, 25.18], [6.47, 2.47, 25.17], [7.96, 0.97, 23.12], [4.96, 0.96, 23.16], [6.46, 11.38, 23.11], [6.35, 11.36, 21.06], [6.41, 2.41, 21.21], [7.94, 1.06, 19.37], [5.08, 1.08, 19.02], [6.52, 11.43, 18.87], [9.44, 8.42, 29.24], [9.45, 11.39, 29.15], [10.93, 9.9, 27.23], [7.96, 9.9, 27.23], [9.44, 8.42, 27.24], [9.45, 8.42, 25.18], [9.45, 11.39, 25.17], [10.95, 9.9, 23.14], [7.96, 9.9, 23.09], [9.45, 8.43, 23.11], [9.57, 8.44, 21.06], [9.49, 11.38, 21.07], [10.84, 9.94, 18.91], [7.96, 9.91, 19.28], [9.39, 8.38, 18.86], [0.53, 5.44, 29.24], [0.53, 8.42, 29.15], [2.01, 6.93, 27.23], [10.93, 6.93, 27.23], [0.53, 5.44, 27.24], [0.53, 5.44, 25.18], [0.53, 8.42, 25.17], [2.01, 6.94, 23.14], [10.96, 6.96, 23.16], [0.54, 5.45, 23.12], [0.55, 5.57, 21.06], [0.55, 8.44, 20.92], [2.05, 6.83, 18.9], [10.84, 6.84, 19.02], [0.49, 5.39, 18.87], [3.5, 8.42, 29.24], [3.5, 11.39, 29.15], [4.99, 9.9, 27.23], [2.01, 9.9, 27.23], [3.5, 8.42, 27.24], [3.5, 8.42, 25.18], [3.5, 11.39, 25.17], [4.97, 9.9, 23.14], [2.01, 9.9, 23.13], [3.49, 8.43, 23.08], [3.45, 8.46, 20.99], [3.48, 11.37, 20.91], [5.08, 9.87, 18.89], [2.01, 9.9, 18.77], [3.53, 8.38, 18.85], [6.47, 5.44, 29.24], [6.47, 8.42, 29.15], [7.96, 6.93, 27.23], [4.99, 6.93, 27.23], [6.47, 5.44, 27.24], [6.48, 5.44, 25.18], [6.47, 8.42, 25.17], [7.96, 6.95, 23.13], [4.97, 6.95, 23.14], [6.46, 5.45, 23.15], [6.39, 5.53, 21.14], [6.42, 8.43, 21.07], [7.98, 6.86, 19.36], [5.05, 6.86, 19.05], [6.55, 5.36, 18.91], [9.44, 2.47, 29.24], [9.45, 5.45, 29.15], [10.93, 3.96, 27.23], [7.96, 3.96, 27.23], [9.44, 2.47, 27.24], [9.45, 2.47, 25.18], [9.45, 5.45, 25.17], [10.95, 3.96, 23.12], [7.96, 3.96, 23.14], [9.45, 2.46, 23.15], [9.53, 2.39, 21.14], [9.5, 5.5, 21.21], [10.86, 3.98, 19.37], [7.96, 3.96, 19.64], [9.36, 2.56, 18.9], [3.5, 2.47, 29.24], [3.5, 5.45, 29.15], [4.99, 3.96, 27.23], [2.01, 3.96, 27.23], [3.5, 2.47, 27.24], [3.5, 2.47, 25.18], [3.5, 5.45, 25.17], [4.97, 3.96, 23.12], [2.01, 3.96, 23.09], [3.49, 2.46, 23.11], [3.47, 2.34, 21.06], [3.49, 5.5, 21.07], [5.05, 3.94, 19.37], [2.01, 3.96, 19.29], [3.54, 2.53, 18.87]], "relaxed_positions_A": [[1.98, 1.97, 6.6], [0.0, 11.89, 8.57], [1.98, 1.98, 10.56], [11.87, 0.02, 12.49], [1.95, 2.02, 14.4], [0.16, 11.74, 16.37], [1.98, 5.94, 6.6], [0.0, 3.96, 8.57], [1.98, 5.94, 10.56], [11.87, 3.97, 12.49], [2.02, 5.9, 14.4], [0.07, 4.09, 16.54], [1.98, 9.9, 6.6], [0.0, 7.92, 8.57], [1.98, 9.91, 10.56], [11.87, 7.9, 12.54], [1.98, 9.9, 14.29], [0.0, 7.92, 16.35], [5.95, 1.97, 6.6], [3.96, 11.89, 8.57], [5.95, 1.98, 10.56], [3.99, 0.02, 12.55], [6.03, 2.06, 14.47], [3.97, 11.89, 16.33], [5.95, 5.94, 6.6], [3.96, 3.96, 8.57], [5.95, 5.94, 10.56], [3.99, 3.95, 12.49], [5.97, 5.92, 14.47], [3.91, 3.82, 16.54], [5.95, 9.9, 6.6], [3.96, 7.92, 8.57], [5.95, 9.91, 10.56], [3.99, 7.9, 12.49], [6.0, 9.87, 14.4], [3.82, 8.07, 16.36], [9.91, 1.97, 6.6], [7.93, 11.89, 8.57], [9.91, 1.98, 10.56], [7.92, 0.02, 12.49], [9.89, 2.0, 14.47], [7.8, 11.83, 16.54], [9.91, 5.94, 6.6], [7.93, 3.96, 8.57], [9.91, 5.94, 10.56], [7.93, 3.96, 12.47], [9.83, 5.86, 14.47], [7.93, 3.96, 16.71], [9.91, 9.9, 6.6], [7.93, 7.92, 8.57], [9.91, 9.91, 10.56], [7.94, 7.9, 12.49], [9.87, 9.94, 14.4], [8.06, 7.98, 16.54], [0.52, 11.39, 29.29], [0.52, 2.47, 29.2], [2.01, 0.98, 27.28], [10.93, 0.99, 27.28], [0.52, 11.39, 27.29], [0.52, 11.39, 25.23], [0.52, 2.47, 25.22], [2.01, 0.98, 23.18], [10.94, 0.97, 23.2], [0.53, 11.38, 23.12], [0.55, 11.36, 21.03], [0.54, 2.44, 21.1], [2.02, 1.06, 18.95], [10.85, 1.06, 19.11], [0.48, 11.43, 18.88], [6.47, 11.39, 29.29], [6.47, 2.47, 29.2], [7.96, 0.98, 27.28], [4.98, 0.99, 27.28], [6.47, 11.39, 27.29], [6.47, 11.39, 25.23], [6.47, 2.47, 25.22], [7.96, 0.96, 23.15], [4.95, 0.96, 23.17], [6.46, 11.38, 23.15], [6.39, 11.32, 21.07], [6.43, 2.43, 21.24], [7.93, 1.05, 19.4], [5.06, 1.07, 19.2], [6.52, 11.45, 18.83], [9.44, 8.42, 29.29], [9.44, 11.39, 29.2], [10.93, 9.9, 27.28], [7.95, 9.9, 27.28], [9.44, 8.42, 27.29], [9.44, 8.42, 25.23], [9.44, 11.39, 25.22], [10.94, 9.91, 23.18], [7.96, 9.9, 23.16], [9.45, 8.42, 23.15], [9.52, 8.48, 21.07], [9.47, 11.37, 21.1], [10.85, 9.89, 18.95], [7.96, 9.9, 19.23], [9.39, 8.36, 18.82], [0.52, 5.44, 29.29], [0.52, 8.42, 29.2], [2.01, 6.93, 27.28], [10.93, 6.93, 27.28], [0.52, 5.44, 27.29], [0.52, 5.44, 25.23], [0.52, 8.42, 25.22], [2.02, 6.94, 23.18], [10.96, 6.96, 23.16], [0.53, 5.45, 23.15], [0.59, 5.52, 21.07], [0.55, 8.44, 20.99], [2.0, 6.86, 18.94], [10.85, 6.85, 19.21], [0.47, 5.4, 18.83], [3.49, 8.42, 29.29], [3.5, 11.39, 29.2], [4.98, 9.9, 27.28], [2.01, 9.9, 27.28], [3.49, 8.42, 27.29], [3.5, 8.42, 25.23], [3.5, 11.39, 25.22], [4.97, 9.9, 23.18], [2.01, 9.9, 23.17], [3.49, 8.42, 23.12], [3.47, 8.45, 21.02], [3.47, 11.37, 20.99], [5.06, 9.91, 18.94], [2.01, 9.9, 18.79], [3.53, 8.38, 18.87], [6.47, 5.44, 29.29], [6.47, 8.42, 29.2], [7.96, 6.93, 27.28], [4.98, 6.93, 27.28], [6.47, 5.44, 27.29], [6.47, 5.44, 25.23], [6.47, 8.42, 25.22], [7.95, 6.95, 23.15], [4.97, 6.94, 23.2], [6.46, 5.45, 23.18], [6.37, 5.54, 21.13], [6.44, 8.43, 21.1], [7.98, 6.87, 19.4], [5.06, 6.85, 19.09], [6.55, 5.37, 18.88], [9.44, 2.47, 29.29], [9.44, 5.45, 29.2], [10.93, 3.96, 27.28], [7.95, 3.96, 27.28], [9.44, 2.47, 27.29], [9.44, 2.47, 25.23], [9.44, 5.45, 25.22], [10.95, 3.95, 23.15], [7.95, 3.96, 23.13], [9.45, 2.47, 23.18], [9.54, 2.38, 21.13], [9.48, 5.48, 21.24], [10.86, 3.98, 19.41], [7.96, 3.96, 19.6], [9.36, 2.55, 18.88], [3.49, 2.47, 29.29], [3.5, 5.45, 29.2], [4.98, 3.96, 27.28], [2.01, 3.96, 27.28], [3.49, 2.47, 27.29], [3.5, 2.47, 25.23], [3.5, 5.45, 25.22], [4.96, 3.97, 23.15], [2.01, 3.96, 23.16], [3.49, 2.47, 23.15], [3.43, 2.39, 21.07], [3.48, 5.48, 21.1], [5.05, 3.94, 19.4], [2.01, 3.96, 19.23], [3.55, 2.52, 18.82]], "largest_force_eV_per_A": 0.034}, "run_times": ["structure search with the learned potential PET-MAD and D3 (174 atoms): 319 s on 16 vCPUs (AMD EPYC).", "r²SCAN+rVV10 relaxation of a slab in our DFT code, 4 runs (54 to 174 atoms): 191 to 4,007 s each on 16 vCPUs (Intel Xeon).", "r²SCAN+rVV10 single point of a slab in our DFT code (174 atoms): 1,210 s on 60 vCPUs (Intel Xeon).", "r²SCAN+rVV10 single point of a slab in our DFT code, 2 runs (54 atoms): 523 to 871 s each on 16 vCPUs (Intel Xeon).", "r²SCAN+rVV10 relaxation of a slab in our DFT code, 4 runs (120 to 174 atoms): 255 to 1,681 s each on 16 vCPUs (Intel Xeon).", "r²SCAN+rVV10 single point of a slab in our DFT code, 2 runs (120 atoms): 240 to 289 s each on 16 vCPUs (Intel Xeon).", "r²SCAN+rVV10 single point of a slab in our DFT code, 2 runs (174 atoms): 321 to 550 s each on 60 vCPUs (AMD EPYC)."]}